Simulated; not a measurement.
{"formula": "Ca5Ir2Bi", "space_group": "I4/mcm", "property": "electric field gradients and quadrupole couplings", "method": {"name": "r²SCAN", "program": "dft", "known_error": "These runs use's own PAW data, which differ from the ground state's."}, "notes": ["Spin–orbit coupling is left out, which can move the gradients at and beside Ir and Bi. In our tests it moved some heavy elements' by next to nothing, and Bi's in Bi₂Se₃ by over half."], "caution": "Some of these results are doubtful; see the notes after them.", "structure": {"cell": {"a": 7.712, "c": 14.89}, "sites": [["Ca", "4c", 0, 0, 0], ["Ca", "16l", 0.1753, 0.6753, 0.1275], ["Ir", "8h", 0.3823, 0.8823, 0], ["Bi", "4a", 0, 0, 0.25]], "relaxed_in": "r²SCAN", "starting_structure": "a guess, made by putting other elements into another crystal's structure, and relaxing or resizing it with learned potentials"}, "values": {"sites": {"Ca1": {"Vzz_1e21_V_per_m2": 5.18, "asymmetry": 0.0, "isotope": "43Ca", "quadrupole_coupling_size_MHz": 5.11, "highest_NQR_line_MHz": 1.09}, "Ca2": {"Vzz_1e21_V_per_m2": -1.23, "asymmetry": 0.15, "isotope": "43Ca", "quadrupole_coupling_size_MHz": 1.22, "highest_NQR_line_MHz": 0.26}, "Ir": {"Vzz_1e21_V_per_m2": 6.18, "asymmetry": 0.73, "isotope": "191Ir", "quadrupole_coupling_size_MHz": 122, "highest_NQR_line_MHz": 66.1}, "Bi": {"Vzz_1e21_V_per_m2": 3.44, "asymmetry": 0.0, "Vzz_axis": "along c (towards a neighbouring Ca)", "isotope": "209Bi", "quadrupole_coupling_size_MHz": 35.1, "highest_NQR_line_MHz": 5.85}}}, "ground_state": {"method": "r²SCAN", "program": "dft", "energy_above_hull_meV_per_atom": 3, "magnetic_order": "none"}, "notes_on_the_results": {"notes": ["The gradients are for atoms at rest. Vzz is the tensor's principal value of largest size. A coupling is the size of eQVzz/h, for the isotope's tabulated quadrupole moment Q (Stone, IAEA, INDC(NDS)-0833, 2021, and for Bi arXiv:2503.19488). A site's number counts its element's sites in the structure's order.", "By Löwdin's projections in the DFT code, Bi's p orbital along the axis of Vzz holds 1.36 electrons, and the two across it 1.41 each on average. These counts move charge from anions to cations, so they compare only between sites with like neighbours, and to about 0.03 electron. In our tests an imbalance of under 0.2 electron followed the gradient poorly.", "The gradient at Ir is less sure than the known error says.", "At Ca1, Ca2 and Ir, a coarser mesh of k-points may change the gradient by up to a quarter, or by 0.04 × 10²¹ V/m² where it is small."]}, "run_times": {"this_property": ["r²SCAN single point with electric field gradients (16 atoms, 432 k-points): 2.1 min on 4 vCPUs (Intel Xeon).", "r²SCAN single point with electric field gradients on a coarser k-mesh as a check (16 atoms, 200 k-points): 61 s on 4 vCPUs (Intel Xeon).", "r²SCAN single point (16 atoms, 200 k-points): 35 s on 4 vCPUs (AMD EPYC).", "Together these used 15 vCPU-minutes."]}}